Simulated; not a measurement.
{"formula": "Y2Zn3", "space_group": "Immm", "property": "electric field gradients and quadrupole couplings", "method": {"name": "r²SCAN", "program": "dft", "known_error": "In our tests on 74 crystals, 83 quadrupole couplings of various elements lay typically 10% from the measured ones, and within 25% four times in five, though small ones can be far off."}, "notes": ["The gradients are for atoms at rest. Vzz is the tensor's principal value of largest size. A coupling is the size of eQVzz/h, for the isotope's tabulated quadrupole moment Q (Stone, IAEA, INDC(NDS)-0833, 2021). A site's number counts its element's sites in the structure's order."], "caution": "Some of these results are doubtful; see the notes after them.", "structure": {"cell": {"a": 4.234, "b": 5.465, "c": 9.098}, "sites": [["Y", "4i", 0, 0, 0.298], ["Zn", "2b", 0, 0.5, 0.5], ["Zn", "4g", 0, 0.2628, 0]], "relaxed_in": "r²SCAN", "starting_structure": "a calculated one from the Alexandria database"}, "values": {"sites": {"Y": {"Vzz_1e21_V_per_m2": 2.68, "asymmetry": 0.55}, "Zn1": {"Vzz_1e21_V_per_m2": 1.47, "asymmetry": 0.49, "Vzz_axis": "along c", "isotope": "67Zn", "quadrupole_coupling_size_MHz": 4.34, "highest_NQR_line_MHz": 1.25}, "Zn2": {"Vzz_1e21_V_per_m2": 2.57, "asymmetry": 0.43, "Vzz_axis": "along b (towards a neighbouring Zn)", "isotope": "67Zn", "quadrupole_coupling_size_MHz": 7.59, "highest_NQR_line_MHz": 2.2}}}, "ground_state": {"method": "r²SCAN", "program": "dft", "energy_above_hull_meV_per_atom": 75, "magnetic_order": "none"}, "notes_on_the_results": {"notes": ["At Y, a coarser mesh of k-points may change the gradient by up to a quarter, or by 0.04 × 10²¹ V/m² where it is small.", "The remaining notes are on the crystal's structure and ground state.", "Another structure of this formula, one from Alexandria in space group Cmcm, lies 49 meV per atom below the crystal."]}, "run_times": {"this_property": ["r²SCAN single point with electric field gradients (5 atoms, 3,645 k-points): 22 s on 16 vCPUs (Intel Xeon).", "r²SCAN single point with electric field gradients (5 atoms, 1,944 k-points): 37 s on 4 vCPUs (Intel Xeon).", "Together these used 8.3 vCPU-minutes."]}}